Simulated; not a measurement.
{"formula": "CsBa2Cr2F11", "space_group": "I4/mmm", "property": "surface energy and band edges", "of": {"face": "(0 0 1)", "termination": "half a plane of CsF, with Cr at 1.92 Å beneath it as cut"}, "method": {"name": "r²SCAN+U (U = 1 eV on Cr) on a slab, with HSE06 for the band edges that are marked so", "program": "dft", "known_error": "Magnets with a gap are untested, and on ten faces of other crystals ionisation energies were on average 0.8 eV too low in r²SCAN and 0.4 eV off in HSE06, and up to 1.7 and 1.1 too low. No slab in those tests had a U."}, "notes": ["The slab was started in the crystal's magnetic order, and no other was tried at the face.", "The band edges are the crystal's own, and leave out the face's states in the gap.", "The moments are sizes, for each element's outermost atoms, however deep those lie. Each is within a sphere whose radius is about 0.4 of its atom's shortest bond, so a change in that bond at the face changes the value by that alone.", "The cut leaves half of one plane on each side, and a face that ends in a whole plane can have very different values.", "The cut breaks 11.0 Cs–F (3.12 Å) and 2.8 Cr–F (1.92 Å) bonds per nm², for the two new faces together.", "With a U, the d or f electrons at a face may have several states, and no other was sought.", "The slab is bare and stoichiometric. A learned potential (PET-OMat) chose its cut and starting positions, from which r²SCAN+U relaxed it, with its middle held. A reconstruction may have been missed.", "The remaining notes are on the crystal's structure and ground state.", "In our tests on five chlorides and bromides, the gap in r²SCAN with a U was up to 1.5 eV too narrow. We have tested no fluoride, whose gap may be several eV too narrow.", "r²SCAN+U can choose the wrong magnetic order, or give one to a crystal that really has none."], "values": {"surface_energy_J_per_m2": 0.53, "ionisation_energy_eV": 5.98, "electron_affinity_eV": 1.87, "ionisation_energy_hse06_eV": 7.15, "electron_affinity_hse06_eV": 1.26, "gap_at_face_eV": 1.85, "filled_surface_states_above_valence_top_eV": 0.76, "empty_surface_states_below_conduction_bottom_eV": 1.5, "tensile_surface_stress_averaged_over_directions_N_per_m": -0.2, "outer_atoms_move_out_from_slab_middle_A": {"F": -0.1, "Cs": -0.19}, "moment_within_spheres_of_topmost_atoms_μB": {"Cr": 2.33}, "their_moment_within_spheres_in_the_crystal_μB": {"Cr": 2.39}}, "structure": {"cell": {"a": 6.022, "c": 15.205}, "sites": [["Cs", "2a", 0, 0, 0], ["Ba", "4d", 0, 0.5, 0.25], ["Cr", "4e", 0, 0, 0.3736], ["F", "2b", 0, 0, 0.5], ["F", "4e", 0, 0, 0.2486], ["F", "16m", 0.2238, 0.2238, 0.3654]], "relaxed_in": "r²SCAN+U (U = 1 eV on Cr)", "starting_structure": "a measured one from the Crystallography Open Database", "slab": {"atoms": 96, "thickness_A": 22.8, "surface_cell": {"a": 6.02, "b": 12.04, "gamma": 90.0}}}, "ground_state": {"method": "r²SCAN+U", "program": "dft", "energy_above_hull_meV_per_atom": 0, "magnetic_order": "antiferromagnetic"}, "notes_on_the_results": {"notes": ["Another cut of this face gives 0.47 J/m², as the mean of its two sides."]}, "run_times": {"this_property": ["The learned potential PET-OMat, first guess at the structure, which DFT may not use (16 atoms): 13 s on 4 vCPUs (AMD EPYC).", "The learned potential PET-OMat, screening and relaxations of candidate slabs, 3 runs (at most 96 atoms): from 1.9 min (1 face) to 8.9 min (12 faces) on 16 vCPUs (AMD EPYC), summing to 15 min.", "r²SCAN+U relaxation in a fixed cell, 3 runs (spin-polarised, cell with vacuum): from 27 s (32 atoms, 9 k-points, 5 steps) to 4.0 min (96 atoms, 4 k-points, 7 steps) on 16 vCPUs (AMD EPYC), summing to 5.5 min.", "r²SCAN+U single point, 4 runs (spin-polarised): from 17 s (32 atoms, 16 k-points, cell with vacuum) to 4.8 min (16 atoms, 765 k-points) on 16 vCPUs (AMD EPYC), summing to 6.4 min.", "r²SCAN+U single point, 2 runs (spin-polarised): 22 s (16 atoms, 4×4×4 k-mesh) and 2.2 min (32 atoms, 28 k-points) on 4 vCPUs (Intel Xeon).", "r²SCAN+U single point (96 atoms, 4 k-points, spin-polarised, cell with vacuum): 6 s on one H100 GPU.", "r²SCAN+U relaxation in a fixed cell, 5 runs (spin-polarised, cell with vacuum): from 43 s (48 atoms, 9 k-points, 4 steps) to 7.0 min (160 atoms, 4 k-points, 6 steps) on 16 vCPUs (AMD EPYC), summing to 15 min.", "r²SCAN+U single point, 12 runs (spin-polarised): from 26 s (32 atoms, 32 k-points) to 20 min (80 atoms, 45 k-points, cell with vacuum) on 16 vCPUs (AMD EPYC), summing to 38 min.", "r²SCAN+U single point, 2 runs (spin-polarised): 51 s (32 atoms, 4 k-points, cell with vacuum) and 59 s (16 atoms, 56 k-points) on 4 vCPUs (AMD EPYC).", "r²SCAN+U single point with band energies, 4 runs (spin-polarised, cell with vacuum): from 69 s (48 atoms, 16 k-points, bands at 10 k-points) to 12 min (160 atoms, 4 k-points, bands at 14 k-points) on 16 vCPUs (AMD EPYC), summing to 24 min.", "r²SCAN+U single point with band energies, 2 runs (16 atoms, bands at 1 k-point, spin-polarised): 22 s (3×3×3 k-mesh) and 24 s (32 k-points) on 4 vCPUs (AMD EPYC).", "HSE06 single point with band energies (16 atoms, 3×3×3 k-mesh, bands at 4 k-points, spin-polarised): 47 s on 16 vCPUs (AMD EPYC).", "HSE06 single point, 4 runs (spin-polarised, cell with vacuum): from 60 s (32 atoms, 4 k-points) to 2.5 min (64 atoms, 2 k-points) on 16 vCPUs (AMD EPYC), summing to 7.7 min.", "Together these used 30 vCPU-hours and 6 s of an H100.", "These runs were for 5 cuts of its faces together."]}}